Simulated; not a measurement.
{"formula": "Ag3MgF6", "space_group": "P2_1/c", "property": "relaxed structure and formation energy", "method": {"name": "r²SCAN", "program": "dft", "known_error": "On oxides and halides in our tests, it missed measured formation enthalpies by 0.07 eV per atom and volumes by 1% on average. Its competing phases and elements may have used any of our builds. Put on one zero, their energies agreed within 0.13 meV per atom in nine of ten, but about one magnetic run in fifty ended in another state."}, "notes": ["The hull is built from a list of measured and predicted phases of these elements, in the same method. Most of those were relaxed by a learned potential and then loosely by DFT, which in a few left the potential's cell as it was.", "In our tests the cohesive energies of 22 transition metals missed by 0.4 eV per atom on average, and a compound carries its elements' errors in proportion.", "A label such as Ag1 counts that element's sites, in the structure's order.", "The formation energy is relative to fcc Ag, hcp Mg and F₂ molecules.", "Our list of phases has no other structure of this formula, so none was compared.", "r²SCAN can choose the wrong magnetic order, or give one to a crystal that really has none."], "caution": "Some of these results are doubtful; see the notes after them.", "structure": {"cell": {"a": 5.428, "b": 5.624, "c": 10.036, "beta": 119.5}, "sites": [["Ag", "2a", 0, 0, 0], ["Ag", "4e", 0.2674, 0.0531, 0.7569], ["Mg", "2d", 0.5, 0, 0.5], ["F", "4e", 0.1897, 0.0346, 0.2897], ["F", "4e", 0.2644, 0.697, 0.0611], ["F", "4e", 0.3717, 0.2076, 0.0625]], "relaxed_in": "r²SCAN", "before_relaxation": {"source": "a calculated one from the Alexandria database", "space_group": "P2_1/c", "cell": {"a": 5.543, "b": 5.82, "c": 10.397, "beta": 121.42}, "sites": [["Ag", "2a", 0, 0, 0], ["Ag", "4e", 0.2617, 0.0773, 0.7378], ["Mg", "2d", 0.5, 0, 0.5], ["F", "4e", 0.1539, 0.0717, 0.2968], ["F", "4e", 0.2785, 0.6882, 0.0686], ["F", "4e", 0.4129, 0.2187, 0.0836]]}}, "values": {"formation_energy_eV_per_atom": -1.993, "energy_above_hull_meV_per_atom": 28, "cohesive_energy_eV_per_atom": 3.55, "band_gap_eV": 0.3, "gap_is_direct": false, "least_direct_gap_eV": 0.36, "density_g_per_cm3": 5.75, "volume_Å3_per_atom": 13.33, "magnetic_order": "ferromagnetic", "kind_of_order_is_decided_in_this_method": false, "net_moment_μB_per_formula_unit": 1.0, "dimensions_of_bonding": 3, "is_polar": false, "nearest_neighbours_Å": {"Mg–F": 1.96, "Ag–F": 2.11}, "neighbours": {"Ag1": "6 F (2 at 2.11, 2 at 2.14 and 2 at 2.57 Å) [AgF₆ octahedron, uneven bonds, angles 80 to 100°]", "Ag2": "6 F at 2.34 to 2.68 Å [1 more F at 2.96 Å]", "Mg": "6 F (2 at 1.96 and 4 at 2.00 Å) [MgF₆ octahedron]", "F1": "1 Mg at 1.96 Å and 3 Ag (1 at 2.34, 1 at 2.41 and 1 at 2.57 Å)", "F2": "1 Mg at 2.00 Å and 3 Ag (1 at 2.11, 1 at 2.41 and 1 at 2.68 Å)", "F3": "1 Mg at 2.00 Å and 3 Ag (1 at 2.14, 1 at 2.40 and 1 at 2.65 Å)"}, "shortest_distances_of_other_pairs_Å": {"Ag–Mg": 3.29, "Ag–Ag": 3.37}, "lowest_mixture_of_other_formulas": [{"formula": "AgMgF3", "space_group": "R-3c", "share_of_atoms": 0.5, "formation_energy_eV_per_atom": -2.775, "structure_is_from": "the Materials Project"}, {"formula": "Ag3F4", "space_group": "I-42d", "share_of_atoms": 0.35, "formation_energy_eV_per_atom": -1.241, "structure_is_by_analogy": true}, {"formula": "AgF2", "space_group": "Pbca", "share_of_atoms": 0.15, "formation_energy_eV_per_atom": -1.328, "structure_is_from": "the Materials Project"}], "energy_above_that_mixture_meV_per_atom": 28}, "notes_on_the_results": {"notes": ["DFT reaches this structure both by itself and after a learned potential has taken the relaxation's first steps. No distortion of lower symmetry was looked for, except any that an order of spins or orbitals brings, so the crystal may be unstable against one.", "Through its 6 F, Ag1 shares edges with 4 Ag, and corners with 4 Ag (Ag–F–Ag 88 to 116°) and 6 Mg. Through its 6 F, Ag2 shares edges with 4 Ag and 2 Mg, and corners with 4 Ag (Ag–F–Ag 88 to 116°) and 2 Mg. Through its 6 F, Mg shares edges with 4 Ag, and corners with 10 Ag.", "The magnetic order is undecided, since the lowest states are too close to rank with confidence.", "The gap depends on the order: in r²SCAN and on the same k-points, another state, with opposed spins and no net moment, has a gap that is 0.07 eV wider.", "The band gap is indirect, from the zone-boundary point k = (0.5, 0, 0) to a point near k = (0.26, 0.46, −0.15). Both edges of the gap belong to the minority spin. The least direct gap within one spin lies at a point near k = (0.31, 0.38, −0.35). Here k is in the reciprocal axes of the conventional cell.", "Without a U, the gap in r²SCAN of a compound with moments on an open d shell can be several times too narrow."]}, "run_times": {"relaxation_and_ground_state": ["The learned potential PET-MAD, first guess at the structure, which DFT may not use (20 atoms): 12 s on 4 vCPUs (Intel Xeon).", "r²SCAN single point, 3 runs (20 atoms): from 14 s (72 k-points, light settings) to 23 s (36 k-points, spin-polarised) on 4 vCPUs (AMD EPYC), summing to 59 s.", "r²SCAN single point, 17 runs (spin-polarised): from 10 s (20 atoms, 80 k-points, light settings) to 57 s (40 atoms, 80 k-points) on 16 vCPUs (AMD EPYC), summing to 7.1 min.", "r²SCAN relaxation, 2 runs (20 atoms, spin-polarised): 33 s (60 k-points, 10 steps) and 57 s (150 k-points, 9 steps) on 16 vCPUs (AMD EPYC).", "r²SCAN single point with band energies, 2 runs (20 atoms, 160 k-points, spin-polarised): 25 s (bands at 61 k-points) and 44 s (bands at 163 k-points) on 16 vCPUs (AMD EPYC).", "Together these used 2.7 vCPU-hours."]}}